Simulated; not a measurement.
{"formula": "Gd2SnS5", "space_group": "Pbam", "property": "magnetic ordering temperature, exchange couplings and magnons", "method": {"name": "r²SCAN fit to collinear orders' energies, with a classical Monte Carlo", "program": "The DFT code and UppASD 6.0.2", "known_error": "Our tests had too few crystals with such spins to give its error."}, "notes": ["The couplings are from the energies of collinear orders, with the relaxed crystal held. 18 runs were made, in cells of up to 32 atoms. The k-meshes have 32 to 60 points.", "The magnons are from linear spin-wave theory without anisotropy.", "The Curie–Weiss temperature is much rougher than an ordering temperature, and can have the wrong sign where couplings compete.", "A coupling's neighbours are the number of such pairs that an atom of its first site has, on average.", "The model lacks the coupling between spins two steps apart along a row of neighbours that repeats every 3.84 Å. Where other fits of ours had such a coupling, it made 23 of 149 otherwise stable orders unstable, so a spiral isn't ruled out for the crystal.", "With the same couplings, quantum spins S would have mean-field and Curie–Weiss temperatures (S + 1)/S times as large as these classical ones.", "The model leaves out the spins' dipolar energy, which matters where they order at a few kelvin.", "The values leave out spin–orbit coupling.", "The remaining notes are on the crystal's structure and ground state.", "r²SCAN can choose the wrong magnetic order, or give one to a crystal that really has none."], "caution": "The crystal's structure or ground state is in some doubt; see the notes after the results.", "structure": {"cell": {"a": 7.794, "b": 11.368, "c": 3.836}, "sites": [["Gd", "4g", 0.0311, 0.327, 0], ["Sn", "2b", 0, 0, 0.5], ["S", "2d", 0, 0.5, 0.5], ["S", "4g", 0.1701, 0.0939, 0], ["S", "4h", 0.1737, 0.8058, 0.5]], "relaxed_in": "r²SCAN", "starting_structure": "a measured one from the Crystallography Open Database"}, "values": {"neel_temperature_K": 16, "mean_field_temperature_K": 21, "curie_weiss_temperature_K": -14, "model_keeps_the_order": true, "magnon_bandwidth_meV": 1.7, "fastest_magnon_speed_km_per_s": 0.74, "slowest_magnon_speed_km_per_s": 0.47, "mean_spins_with_what_they_induce_μB": {"Gd": 7.0}, "chief_couplings": [{"pair": "Gd–Gd", "distance_Å": 3.84, "neighbours": 2, "spins": "parallel", "J_meV": 0.15}, {"pair": "Gd–Gd", "distance_Å": 3.96, "neighbours": 1, "spins": "opposed", "J_meV": -0.4}, {"pair": "Gd–Gd", "distance_Å": 4.27, "neighbours": 2, "spins": "opposed", "J_meV": -0.13}, {"pair": "Gd–Gd", "distance_Å": 5.52, "neighbours": 2, "spins": "opposed", "J_meV": -1.35}, {"pair": "Gd–Gd", "distance_Å": 5.74, "neighbours": 4, "spins": "opposed", "J_meV": -0.26}, {"pair": "Gd–Gd", "distance_Å": 6.63, "neighbours": 2, "spins": "parallel", "J_meV": 0.17}, {"pair": "Gd–Gd", "distance_Å": 7.18, "neighbours": 2, "spins": "parallel", "J_meV": -0.05}, {"pair": "Gd–Gd", "distance_Å": 7.45, "neighbours": 1, "spins": "opposed", "J_meV": -0.12}, {"pair": "Gd–Gd", "distance_Å": 7.66, "neighbours": 4, "spins": "parallel", "J_meV": 0.07}]}, "ground_state": {"method": "r²SCAN", "program": "dft", "energy_above_hull_meV_per_atom": 2, "magnetic_order": "antiferromagnetic"}, "notes_on_the_results": {"notes": ["They are fitted to E = −Σ J e·e over pairs of unit vectors, so a positive J favours parallel spins. There are 10 couplings, out to 7.8 Å, which take in those of longer bonds. Of the couplings, 1 is too small to tell from none, and taken as none. The fit has no separate term for one bond within that reach. The fit misses the energies by 0.03 meV per spin, where those energies span 4.6 meV per spin.", "All of one atom's couplings add up to: Gd +5.37 meV. In such a sum each counts as positive where it favours this order. In the model, parallel spins lie 4.5 meV per spin above this order, with the structure held.", "In the model this order is stable against every small turn, so no spiral, canting or other order lies lower.", "The remaining notes are on the crystal's structure and ground state.", "In r²SCAN, a gap as narrow as this crystal's is often half the real one, or less."]}, "run_times": {"this_property": ["r²SCAN single point, 3 runs (16 atoms, 60 k-points, spin-polarised): 29 to 46 s each on 4 vCPUs (AMD EPYC), summing to 2.0 min.", "r²SCAN single point, 15 runs (spin-polarised): from 9 s (16 atoms, 60 k-points) to 23 s (32 atoms, 32 k-points) on 16 vCPUs (AMD EPYC), summing to 4.8 min.", "UppASD, classical Heisenberg Monte Carlo temperature scan with the model's ground state and spin waves (4 spins and 40 couplings per cell, supercells of some thousands of spins): 22 s on 16 vCPUs (AMD EPYC).", "Together these used 91 vCPU-minutes."]}}